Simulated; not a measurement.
{"formula": "C24H32CdN4O14S2", "space_group": "P-1", "property": "band gap", "method": {"name": "HSE06, without phonons or spin–orbit coupling, but for the values that name the coupling", "program": "dft", "known_error": "In our tests on 150 semiconductors to which it gave 1 to 4 eV, HSE06 missed the measured gap by 0.3 eV on average, and was up to about 1 eV too narrow in ionic ones."}, "notes": ["Coordinates of k are in the reciprocal axes of the conventional cell."], "structure": {"cell": {"a": 6.66, "b": 10.318, "c": 11.445, "alpha": 76.49, "beta": 74.61, "gamma": 81.12}, "sites": [["N", "2i", 0.1787, 0.7934, 0.0482], ["N", "2i", 0.4177, 0.3203, 0.2454], ["H", "2i", 0.0654, 0.1031, 0.625], ["H", "2i", 0.0921, 0.3002, 0.8783], ["H", "2i", 0.0677, 0.79, 0.6599], ["H", "2i", 0.085, 0.1379, 0.18], ["H", "2i", 0.0818, 0.483, 0.2043], ["H", "2i", 0.1132, 0.6821, 0.774], ["H", "2i", 0.1313, 0.7053, 0.4757], ["H", "2i", 0.2174, -0.0033, 0.1894], ["H", "2i", 0.2504, 0.9021, 0.4507], ["H", "2i", 0.2862, 0.5558, 0.5587], ["H", "2i", 0.2634, 0.3157, 0.2514], ["H", "2i", 0.2978, 0.9317, 0.5689], ["H", "2i", 0.333, 0.3433, 0.9445], ["H", "2i", 0.466, 0.8703, -0.0184], ["H", "2i", 0.4825, 0.3625, 0.6596], ["H", "2i", 0.5019, 0.2322, 0.2705], ["Cd", "1a", 0, 0, 0], ["C", "2i", -0.003, 0.6878, 0.4476], ["C", "2i", 0.0606, 0.4421, 0.5309], ["C", "2i", 0.0761, 0.6862, 0.1087], ["C", "2i", 0.1137, 0.2023, 0.6102], ["C", "2i", 0.1755, 0.5646, 0.1553], ["C", "2i", 0.2358, 0.4577, 0.5709], ["C", "2i", 0.2872, 0.2207, 0.6482], ["C", "2i", 0.3483, 0.3487, 0.6287], ["C", "2i", 0.3871, 0.7819, 0.0304], ["C", "2i", 0.3921, 0.5527, 0.1378], ["C", "2i", 0.4985, 0.6636, 0.0728], ["C", "2i", 0.4814, 0.5725, 0.8144], ["O", "2i", -0.0013, 0.739, 0.7413], ["O", "2i", 0.145, 0.0639, 0.1353], ["O", "2i", 0.2002, 0.8938, 0.5397], ["O", "2i", 0.3083, 0.0776, 0.8639], ["O", "2i", 0.2899, 0.5701, 0.8316], ["O", "2i", 0.4008, 0.9643, 0.6893], ["O", "2i", 0.3667, 0.8857, 0.29], ["S", "2i", 0.4164, 0.0835, 0.7333]], "relaxed_in": "r²SCAN+rVV10", "starting_structure": "a measured one from the Crystallography Open Database"}, "values": {"band_gap_eV": 3.9, "gap_type": "direct", "valence_top_at": "zone-boundary point k = (0, 0.5, 0.5)", "conduction_bottom_at": "zone-boundary point k = (0, 0.5, 0.5)", "least_direct_gap_eV": 3.9, "band_gap_with_spin_orbit_eV": 3.9}, "ground_state": {"method": "r²SCAN+rVV10", "program": "dft", "energy_above_hull_meV_per_atom": 166, "band_gap_eV": 3.11, "magnetic_order": "none"}, "notes_on_the_results": {"notes": ["The valence bands are as high at the zone-boundary point k = (0, 0, 0.5), to within 0.01 eV.", "Spin–orbit coupling doesn't change the gap in r²SCAN on this structure, and so is taken not to change HSE06's.", "The remaining notes are on the crystal's structure and ground state.", "Its volume ends 8% smaller than in the measured structure from which it began. The calculation leaves out thermal and zero-point expansion."]}, "run_times": {"this_property": ["HSE06 single point with band energies (77 atoms, 12 k-points, bands at 6 k-points): 38 s on 32 vCPUs (AMD EPYC).", "r²SCAN single point, 2 runs (77 atoms): 12 s (18 k-points) and 28 s (60 k-points) on 16 vCPUs (AMD EPYC).", "r²SCAN single point with band energies, 2 runs (77 atoms, 18 k-points): 23 s (bands at 22 k-points) and 36 s (bands at 62 k-points) on 16 vCPUs (AMD EPYC).", "r²SCAN+SOC single point with band energies (77 atoms, 18 k-points, with a search for the band edges over many further k-points): 41 s on 16 vCPUs (AMD EPYC).", "Together these used 58 vCPU-minutes.", "Of these, the runs added for a study of the band edges with spin–orbit coupling (methods run: r²SCAN, r²SCAN+SOC) used 37 vCPU-minutes.", "A calculation may also rest on runs that weren't added for it."]}}